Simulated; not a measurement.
{"formula": "Ba5Sr2", "space_group": "R-3m", "property": "Bader charges", "method": {"name": "r²SCAN, with Bader's analysis of the density", "program": "our DFT code", "known_error": "In our tests on over 100 crystals, our DFT code's and VASP's mean charges of an element differed by 0.01 e in the median, and by about 0.3 e at most, in perchlorates, where our DFT code's match a calculation with all the electrons."}, "notes": ["Sites are numbered by element in the order of the structure's list, and are given only where an element's atoms differ by 0.05 e or more.", "A Bader charge is not an oxidation state: in a salt it's usually smaller, and in an alloy it also counts how the atoms share the space.", "Our own script averages the atoms' charges, and gives any maximum of the density on a bond between two like atoms of a non-metal or metalloid to those atoms."], "caution": "Some of these results are doubtful; see the notes after them.", "structure": {"cell": {"a": 7.096, "c": 30.213}, "sites": [["Ba", "3a", 0, 0, 0], ["Ba", "6c", 0, 0, 0.2817], ["Ba", "6c", 0, 0, 0.4286], ["Sr", "6c", 0, 0, 0.1421]], "relaxed_in": "r²SCAN", "starting_structure": "a calculated one from the Alexandria database"}, "values": {"mean_charges_e": null}, "ground_state": {"method": "r²SCAN", "program": "our DFT code", "energy_above_hull_meV_per_atom": 12, "magnetic_order": "antiferromagnetic"}, "notes_on_the_results": {"notes": ["A run for this analysis departs from the ground state's: a moment differs by 0.19 μB. So one of the two isn't converged, or they are in different states. For that reason its figures, which follow, don't count as the crystal's values.", "Bader charges, in e, as each element's mean: Ba +0.14 and Sr −0.35.", "Where an element's atoms differ, their charges by site are: Ba1 +0.20, Ba2 +0.06 and Ba3 +0.19.", "The atoms' regions have mean volumes, in Å³, of: Ba 60.6 and Sr 68.0.", "The remaining notes are on the crystal's structure and ground state.", "Only some starts reach its moments, and DFT often gives such a metal moments that the real one lacks, so this one's may not be real."]}, "run_times": {"this_property": ["Our DFT code, r²SCAN single point with Bader charges, 2 runs (14 atoms, 98 k-points, spin-polarised): 68 to 71 s each on 16 vCPUs (AMD EPYC)."]}}